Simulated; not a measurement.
{"formula": "BaSrTi2O6", "space_group": "I4mm", "property": "core-level binding energy in X-ray photoemission", "of": {"line": "Ba 3d5/2"}, "method": {"name": "HSE06 without the valence electrons' spin–orbit coupling, with a core electron taken out of one atom in a supercell of 80 atoms, and the valence electrons relaxed (ΔSCF)", "program": "dft", "known_error": "In our tests without moments, this calculation in HSE06 put 15 measured lines of elements past Ti too low by 0.4 to 2.8 eV, and in our runs it put the 3d lines of Ba and Cs about 5 eV below estimates that add r²SCAN's shift to the metal's measured line, so only differences between one element's crystals should be set against measurements."}, "notes": ["The hole leaves the supercell charged. The DFT code adds 0.38 eV for its periodic images, with the electrons' permittivity of 5.2 to 5.7 that it gives in r²SCAN.", "Counted from the valence band's top, an energy tells as much of that top as of the atom's charge, and a spectrum that is counted from the Fermi level would lie higher.", "The energies are the calculation's own, with no measured line to set their scale. In the supercell, the DFT code's search for a lower state of the electrons was off. Satellites, vibrations and surfaces are left out.", "The remaining notes are on the crystal's structure and ground state.", "The gap in r²SCAN is typically 20 to 30% too narrow, by our tests."], "values": {"binding_energy_from_the_valence_band_top_eV": 772.25, "counted_from": "the valence band's top"}, "structure": {"cell": {"a": 5.574, "c": 8.021}, "sites": [["Ba", "2a", 0, 0, 0], ["Sr", "2a", 0, 0, 0.4944], ["Ti", "4b", 0, 0.5, 0.2428], ["O", "4b", 0, 0.5, 0.0125], ["O", "8c", 0.2489, 0.2489, 0.2593]], "relaxed_in": "r²SCAN", "starting_structure": "an ordered model of a disordered alloy, made by putting other elements into a structure from the Materials Project or the Crystallography Open Database and relaxing it with the learned potential PET-OMat"}, "ground_state": {"method": "r²SCAN", "program": "dft", "energy_above_hull_meV_per_atom": 10, "magnetic_order": "none"}, "notes_on_the_results": {"notes": ["The same calculation in plain r²SCAN gives 775.90 eV. Part of that difference is the core's own, and alike in all of the element's crystals."]}, "run_times": {"this_property": ["HSE06 single point (10 atoms, 72 k-points): 15 s on 16 vCPUs (AMD EPYC).", "r²SCAN DFPT permittivity and Born charges with their ground state (10 atoms, 144 k-points, further k-points of its own for the field's response): 14 s on 16 vCPUs (AMD EPYC).", "pydefect, image-charge correction: 2 s on 4 vCPUs (AMD EPYC).", "HSE06 ΔSCF core-level binding energy from a ground state and a spin-polarised core-hole run (80 atoms, 9 k-points): 13 min on 32 vCPUs (AMD EPYC).", "r²SCAN single point (10 atoms, 72 k-points): 6 s on 4 vCPUs (AMD EPYC).", "r²SCAN ΔSCF core-level binding energy from a ground state and a spin-polarised core-hole run (80 atoms, 9 k-points): 1.9 min on 16 vCPUs (AMD EPYC).", "Together these used 7.7 vCPU-hours."]}}